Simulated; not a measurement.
{"formula": "Se", "space_group": "P3_221", "property": "relaxed structure and formation energy", "method": {"name": "r²SCAN+rVV10", "program": "dft", "known_error": "On crystals of molecules or chains in our tests, it missed measured formation enthalpies by 0.07 eV per atom and volumes by 3% on average. Its competing phases and elements may have used one too. Put on one zero, their energies agreed within 0.13 meV per atom in nine of ten, but about one magnetic run in fifty ended in another state."}, "notes": ["A learned potential took the relaxation's first steps, and DFT finished it. No distortion of lower symmetry was looked for, except any that an order of spins or orbitals brings, so the crystal may be unstable against one.", "The hull is built from a list of measured and predicted phases of these elements, in the same method. Most of those were relaxed by a learned potential and then loosely by DFT, which in a few left the potential's cell as it was.", "A label such as Se1 counts that element's sites, in the structure's order.", "The formation energy is relative to trigonal Se.", "The gap in r²SCAN+rVV10 is typically 20 to 30% too narrow, by our tests."], "structure": {"cell": {"a": 7.771, "c": 4.859}, "sites": [["Se", "3a", 0.1286, 0, "2/3"], ["Se", "6c", 0.221, 0.6912, 0.0964]], "relaxed_in": "r²SCAN+rVV10", "before_relaxation": {"source": "a calculated one from the Alexandria database", "space_group": "P3_221", "cell": {"a": 8.354, "c": 4.951}, "sites": [["Se", "3a", 0.1187, 0, "2/3"], ["Se", "6c", 0.2244, 0.6825, 0.0882]]}}, "values": {"formation_energy_eV_per_atom": 0.021, "energy_above_hull_meV_per_atom": 21, "cohesive_energy_eV_per_atom": 2.68, "band_gap_eV": 1.33, "gap_is_direct": false, "least_direct_gap_eV": 1.36, "density_g_per_cm3": 4.64, "volume_Å3_per_atom": 28.23, "magnetic_order": "none", "dimensions_of_bonding": 1, "is_polar": false, "nearest_neighbours_Å": {"Se–Se": 2.35}, "neighbours": {"Se1": "2 Se at 2.37 Å (102° apart)", "Se2": "2 Se at 2.35 Å (102° apart)"}}, "measured": ["Measured on Se (hexagonal, P3121): band gap 1.75 eV (approximate value, optical).", "Measured on Se (β, P21/c): band gap 1.74 eV.", "Measured on Se (hexagonal tellurium structure): band gap 1.8 eV (298 K).", "Measured on Se (trigonal): band gap 1.8 eV (300 K, direct).", "Measured on Se (hexagonal, P3121): cohesive energy 2.25 eV per atom.", "Measured on Se (phase not stated): density 4.8 g/cm³ (given as specific gravity).", "Measured on Se (β, P21/c): density 4.8 g/cm³.", "Measured on Se (phase not stated): density 4.81 g/cm³ (printed as specific gravity).", "Measured on Se (amorphous, vitreous): formation enthalpy 5 kJ/mol (298 K, relative to gray Se).", "Measured on Se (P21/c): formation enthalpy 2.151 kJ/mol (0 K, evaluated calorimetry).", "Measured on Se (amorphous, vitreous): formation enthalpy 5 kJ/mol (298 K).", "Measured on Se (P21/c): optical gap 2.25 eV (optical absorption edge).", "Measured on Se (P21/c): optical gap 2.2 eV (300 K, optical transmission).", "Measured on Se (P21/c): volume 29.81 Å³/atom (299 K, diffraction).", "Measured on Se (P21/c): volume 30.13 Å³/atom (diffraction)."], "notes_on_the_results": {"notes": ["The strongest bonds, judged by their lengths, form chains, and the shortest contact between those is Se–Se at 3.52 Å.", "Another structure of this formula, a measured one (COD 9008579) in space group P3_221 too but with its atoms arranged differently, lies 21 meV per atom below the crystal. That structure has a formation energy of 0.000 eV per atom and 26.8 Å³ per atom, and is listed with 3 atoms in its primitive cell. On its own mesh of k-points, that structure's gap is 1.1 eV in r²SCAN+rVV10.", "No moments survive from a start with parallel spins.", "The band gap is indirect, from a point near k = (0, 0, 0.35) to L. The least direct gap lies at L. Here k is in the reciprocal axes of the conventional cell."]}, "run_times": {"relaxation_and_ground_state": ["The learned potential PET-MAD, first guess at the structure, which DFT may not use (9 atoms): 12 s on 4 vCPUs (Intel Xeon).", "r²SCAN+rVV10 single point (9 atoms, 36 k-points, spin-polarised): 18 s on 4 vCPUs (AMD EPYC).", "r²SCAN+rVV10 relaxation, 2 runs (9 atoms, 36 k-points): 16 s (2 steps) and 26 s (9 steps) on 4 vCPUs (AMD EPYC).", "r²SCAN+rVV10 relaxation (9 atoms, 180 k-points, 2 steps): 14 s on 16 vCPUs (AMD EPYC).", "r²SCAN+rVV10 single point with band energies, 2 runs (9 atoms, 36 k-points): 19 s (bands at 26 k-points) and 25 s (bands at 56 k-points) on 4 vCPUs (AMD EPYC).", "Together these used 11 vCPU-minutes."]}}